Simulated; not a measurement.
{"material": "amorphous Si₆₄N₃₆ at 2.738 g/cm³", "family": "covalent amorphous films", "design": {"base": "Si", "second": "N", "second_percent": 36, "third": null, "third_percent": 0, "fourth": null, "fourth_percent": 0, "packing": 102}, "nominal_atomic_percent": {"N": 36.0, "Si": 64.0}, "method": "One cell of this glass, which learned potentials quenched from the melt and DFT then relaxed. One cell's values scatter about the glass's. Springs hindered gas molecules from forming while it was hot, and where there is Si they also hinder any O from bonding to C or H. The density is an input. So fast a quench leaves far more dangling bonds than a real film has, and the composition may really crystallise or unmix. VASP then calculated the cells in r²SCAN+rVV10 at one k-point, without spin. A cell counts as relaxed if no force is over 0.15 eV/Å. A learned potential proposes how the ions follow a strain or a field, and directions in which it slides are pinned. That can leave one cell's modulus a fifth too high. The moduli are Voigt's averages, an upper bound. Neighbours are counted within 0.4 Å of the sum of their covalent radii but not across four-membered rings, and their means are over the atoms other than hydrogen. The mean bond length averages each kind of bond's median, and leaves out bonds to hydrogen. The formation energy is from the elements' crystals and molecules, whose runs had their own cutoff and k-meshes, with no correction. The electrons' responses are plain r²SCAN's. The spectrum is of independent electrons on a finer mesh, with the empty bands raised by HSE06's shift. The index is at 633 nm, from ε∞ in a finite field, with that spectrum's dispersion. A defect's absorption can pull a cell's index below √ε∞.", "check_against_measurements": {"summary": "Against measurements on deposited films, at their measured densities, this method's mean error, and its root-mean-square error in a change, were: Young's modulus 15% high and 31% (9 cases, and 4 with no value); index 31% high and 76% (10 cases, and 7 with no value); dielectric constant κ 4% low and 23% (13 cases, and 1 with no value). Over amorphous materials of all sorts, they were 1% high and 2% for 50 bond lengths, and 1% high and 13% for 53 coordination numbers. The index did no better than predicting no change. No formation energy or thermal conductivity was compared.", "properties": {"Young's modulus": {"bar": "missed, with an error in a change of 31%, against a bar of 22% and 143% for predicting no change", "least_change_taken_as_resolved": "37%"}, "dielectric constant κ": {"bar": "missed, with an error in a change of 23%, against a bar of 15% and 40% for predicting no change", "least_change_taken_as_resolved": "27%"}, "mean bond length": {"bar": "missed, with an error in a change of 2.7% among films, against a bar of 2% and 22% for predicting no change", "least_change_taken_as_resolved": "4%"}, "mean coordination number": {"bar": "missed, with an error in a change of 13% (15% among films), against a bar of 10% and 69% for predicting no change", "least_change_taken_as_resolved": "17%"}}, "failed": {"refractive index": "an error in a change of 76%, against a bar of 3.5% and 18% for predicting no change"}}, "atoms_in_the_cell": {"N": 36, "Si": 64}, "density_g_per_cm3": 2.738, "youngs_modulus_gpa": 176.121, "mean_coordination": 3.64, "mean_bond_length_angstrom": 1.998, "formation_energy_ev_per_atom": -0.502, "pressure_gpa": -0.542, "bulk_modulus_gpa": 113.606, "shear_modulus_gpa": 70.924, "failures": [], "structure_from_the_learned_potential": {"cubic_cell_side_angstrom": 11.176, "positions_angstrom": {"N": [[8.722, 1.592, 1.972], [9.794, 6.519, 8.4], [4.299, 3.708, 1.989], [0.532, 4.805, 1.119], [0.916, 2.786, 10.098], [7.252, 1.87, 4.412], [0.011, 2.517, 2.937], [2.298, 0.435, 10.124], [0.939, 0.562, 4.947], [9.858, 10.165, 5.66], [2.797, 2.152, 3.841], [10.524, 10.852, 2.975], [8.008, 4.722, 9.659], [5.529, 5.523, 0.292], [3.262, 2.526, 8.576], [9.069, 4.329, 2.113], [9.547, 3.045, 10.902], [10.402, 3.857, 7.987], [9.604, 1.862, 6.07], [0.886, 1.372, 7.634], [2.399, 4.919, 3.94], [5.011, 3.736, 4.507], [0.965, 5.576, 9.505], [11.143, 0.773, 0.615], [5.853, 1.071, 2.058], [3.046, 4.444, 10.772], [4.426, 2.091, 11.049], [5.517, 3.861, 9.287], [6.85, 3.237, 0.613], [0.788, 8.865, 4.249], [3.354, 0.918, 6.332], [0.79, 3.244, 5.548], [10.847, 5.284, 3.963], [5.61, 2.535, 6.84], [0.869, 5.809, 6.564], [1.806, 9.848, 6.565]], "Si": [[8.262, 9.518, 0.574], [9.137, 0.239, 6.676], [6.527, 4.411, 10.541], [9.931, 8.226, 8.029], [9.246, 1.018, 8.927], [6.885, 8.62, 6.062], [9.409, 6.264, 4.483], [9.314, 7.273, 0.552], [8.021, 9.423, 8.659], [1.308, 4.347, 10.72], [4.38, 5.793, 6.84], [7.609, 11.143, 10.178], [11.119, 10.404, 4.497], [11.013, 2.622, 6.865], [6.267, 6.52, 1.524], [5.015, 6.811, 3.382], [2.804, 6.313, 2.846], [7.788, 4.948, 5.919], [5.489, 11.115, 8.885], [5.534, 7.566, 7.662], [1.449, 7.116, 10.302], [4.35, 1.585, 7.568], [9.296, 8.441, 5.789], [8.478, 3.061, 1.082], [10.704, 1.855, 10.554], [5.002, 10.735, 1.514], [3.952, 0.477, 10.742], [3.922, 5.072, 0.962], [3.585, 3.649, 3.562], [1.118, 2.126, 4.237], [6.777, 7.731, 9.555], [2.439, 9.494, 1.46], [5.679, 2.278, 5.091], [0.31, 6.585, 1.045], [8.612, 6.338, 9.665], [3.576, 8.166, 10.977], [10.768, 4.205, 2.512], [3.819, 10.017, 3.601], [2.239, 8.799, 5.217], [0.978, 4.88, 5.057], [8.42, 5.968, 2.318], [8.458, 2.791, 5.216], [2.103, 8.905, 7.993], [5.825, 8.849, 4.005], [1.813, 1.76, 9.07], [10.405, 1.137, 2.145], [5.37, 2.525, 1.239], [1.122, 10.777, 11.155], [9.902, 9.356, 2.228], [1.736, 0.375, 6.471], [4.013, 3.306, 9.898], [3.843, 0.967, 4.639], [5.653, 5.28, 4.946], [6.933, 10.72, 6.95], [1.054, 8.067, 2.679], [0.411, 9.074, 9.534], [4.222, 9.109, 8.875], [9.091, 3.394, 9.195], [7.688, 9.74, 2.921], [7.396, 0.908, 2.901], [5.95, 8.578, 0.486], [2.288, 6.879, 6.734], [5.839, 4.102, 7.593], [11.135, 5.443, 8.078]]}}, "structure_relaxed_by_dft": {"cubic_cell_side_angstrom": 11.176, "positions_angstrom": {"N": [[8.735, 1.58, 1.976], [9.771, 6.535, 8.404], [4.275, 3.711, 1.984], [0.53, 4.784, 1.125], [0.914, 2.794, 10.095], [7.234, 1.875, 4.39], [0.006, 2.52, 2.942], [2.308, 0.452, 10.118], [0.923, 0.57, 4.966], [9.867, 10.155, 5.652], [2.78, 2.129, 3.836], [10.57, 10.856, 2.976], [8.016, 4.724, 9.667], [5.527, 5.511, 0.279], [3.271, 2.533, 8.558], [9.061, 4.319, 2.134], [9.543, 3.042, 10.919], [10.397, 3.872, 7.991], [9.603, 1.882, 6.05], [0.884, 1.386, 7.636], [2.379, 4.905, 3.936], [4.98, 3.715, 4.496], [0.946, 5.595, 9.522], [11.168, 0.78, 0.612], [5.855, 1.045, 2.04], [3.039, 4.457, 10.763], [4.424, 2.12, 11.054], [5.538, 3.838, 9.28], [6.848, 3.24, 0.631], [0.768, 8.837, 4.252], [3.351, 0.878, 6.328], [0.783, 3.251, 5.55], [10.826, 5.288, 3.985], [5.601, 2.503, 6.825], [0.888, 5.806, 6.586], [1.741, 9.837, 6.574]], "Si": [[8.347, 9.521, 0.59], [9.142, 0.24, 6.655], [6.532, 4.404, 10.542], [9.932, 8.256, 8.076], [9.244, 1.035, 8.909], [6.84, 8.708, 5.984], [9.389, 6.292, 4.461], [9.363, 7.273, 0.556], [8.04, 9.504, 8.647], [1.303, 4.348, 10.725], [4.412, 5.799, 6.845], [7.658, 11.157, 10.216], [11.137, 10.401, 4.507], [11.015, 2.637, 6.871], [6.28, 6.519, 1.504], [5.047, 6.789, 3.368], [2.822, 6.327, 2.888], [7.737, 4.945, 5.943], [5.457, 11.085, 8.908], [5.573, 7.596, 7.599], [1.473, 7.112, 10.339], [4.352, 1.532, 7.58], [9.293, 8.451, 5.816], [8.477, 3.056, 1.098], [10.702, 1.862, 10.552], [5.01, 10.727, 1.437], [3.984, 0.499, 10.705], [3.912, 5.087, 0.962], [3.559, 3.631, 3.55], [1.105, 2.125, 4.243], [6.807, 7.778, 9.52], [2.459, 9.476, 1.465], [5.639, 2.258, 5.075], [0.328, 6.565, 1.077], [8.609, 6.352, 9.7], [3.638, 8.156, 10.928], [10.765, 4.201, 2.524], [3.728, 9.968, 3.604], [2.215, 8.777, 5.237], [0.973, 4.888, 5.062], [8.421, 5.964, 2.273], [8.379, 2.774, 5.283], [2.08, 8.917, 8.011], [5.795, 8.867, 3.922], [1.82, 1.778, 9.064], [10.419, 1.134, 2.143], [5.362, 2.531, 1.248], [1.168, 10.801, 0.007], [9.951, 9.36, 2.258], [1.717, 0.366, 6.48], [4.012, 3.317, 9.889], [3.806, 0.928, 4.622], [5.622, 5.265, 4.934], [6.961, 10.769, 6.96], [1.048, 8.043, 2.675], [0.415, 9.047, 9.587], [4.218, 9.111, 8.792], [9.104, 3.401, 9.214], [7.723, 9.714, 2.931], [7.411, 0.884, 2.89], [5.966, 8.578, 0.484], [2.306, 6.858, 6.778], [5.828, 4.074, 7.584], [11.123, 5.463, 8.093]]}}, "run_times": ["melt and quenches on learned NEPs in LAMMPS, and an anneal on PET-MAD-S 1.6, 6 runs (100 atoms): 2,907 to 4,943 s each on 4 vCPUs (AMD EPYC, Intel Xeon).", "r²SCAN+rVV10 relaxation in VASP, 6 runs (100 atoms): 322 to 1,342 s each on 16 vCPUs (AMD EPYC, Intel Xeon).", "r²SCAN response to a field in VASP, 4 runs (100 atoms): 1,387 to 5,710 s each on 16 vCPUs (AMD EPYC, Intel Xeon).", "r²SCAN+rVV10 force constants in VASP, 4 runs (100 atoms): 478 to 1,038 s each on 16 vCPUs (AMD EPYC).", "r²SCAN+rVV10 elastic constants in VASP, 6 runs (100 atoms): 692 to 1,245 s each on 16 vCPUs (AMD EPYC).", "HSE06 levels in VASP, 4 runs (100 atoms): 97 to 225 s each on 16 vCPUs (AMD EPYC, Intel Xeon).", "r²SCAN optical spectrum in VASP, 4 runs (100 atoms): 484 to 683 s each on 16 vCPUs (AMD EPYC)."]}